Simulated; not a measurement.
{"formula": "Cd2TeSe", "space_group": "P-4m2", "property": "surface energy and band edges", "of": {"face": "(0 0 1)", "terminations": ["half a plane of Cd, with Se at 1.46 Å beneath it as cut", "half a plane of Cd, with Te at 1.68 Å beneath it as cut"]}, "method": {"name": "r²SCAN+rVV10 on a slab, with HSE06 for the band edges that are marked so", "program": "dft", "known_error": "In our tests on ten faces, ionisation energies were on average 0.4 eV off in HSE06 and 0.8 in r²SCAN, and up to 1.1 and 1.7 too low (MgO), and seven faces' affinities 0.3 and 0.4 eV off on average, and up to 0.9 and 1.2; the surface energy is untested."}, "notes": ["The cut leaves half of one plane on each side, and a face that ends in a whole plane can have very different values.", "The cut breaks 5.0 Cd–Se (2.67 Å) and 5.0 Cd–Te (2.80 Å) bonds per nm², for the two new faces together.", "The slab's two sides differ, so its energy and stress are their means, and any pair of numbers is in the order of the terminations.", "The slab is bare and stoichiometric. A learned potential (PET-OMat) chose its cut and starting positions, from which r²SCAN+rVV10 relaxed it, with its middle held. A reconstruction may have been missed.", "The remaining notes are on the crystal's structure and ground state.", "Without spin–orbit coupling, a narrow gap in r²SCAN+rVV10 of a compound of Sb, Te, Hg or Tl can be too wide as well as too narrow.", "With spin–orbit coupling a gap in r²SCAN+rVV10 is usually too narrow, so it needn't be nearer the real one than the gap without."], "caution": "Some of these results are doubtful; see the notes after them.", "structure": {"cell": {"a": 4.47, "c": 6.284}, "sites": [["Cd", "2g", 0, 0.5, 0.2679], ["Te", "1a", 0, 0, 0], ["Se", "1c", 0.5, 0.5, 0.5]], "relaxed_in": "r²SCAN+rVV10", "starting_structure": "a calculated one from the Materials Project", "slab": {"atoms": 24, "thickness_A": 18.9, "surface_cell": {"a": 6.32, "b": 6.32, "gamma": 90.0}}}, "values": {"mean_surface_energy_J_per_m2": 0.5, "ionisation_energy_eV": [5.51, 5.36], "electron_affinity_eV": [4.6, 4.44], "ionisation_energy_hse06_eV": [5.73, 5.58], "electron_affinity_hse06_eV": [4.38, 4.23], "mean_tensile_surface_stress_averaged_over_directions_N_per_m": 0.1, "outer_atoms_move_out_from_slab_middle_A": [{"Cd": -1.3}, {"Cd": -1.52}]}, "ground_state": {"method": "r²SCAN+rVV10", "program": "dft", "energy_above_hull_meV_per_atom": 15, "magnetic_order": "none"}, "notes_on_the_results": {"notes": ["Relaxing moves Cd atoms by up to 1.5 Å, so the values are of a face that has rearranged, and may no longer end as it was cut.", "The values leave out spin–orbit coupling, which takes the crystal's gap from 0.92 to 0.70 eV, and can move both band edges."]}, "run_times": {"this_property": ["The learned potential PET-OMat, first guess at the structure, which DFT may not use (4 atoms): 7 s on 4 vCPUs (Intel Xeon).", "The learned potential PET-OMat, screening and relaxations of candidate slabs, 3 runs (at most 128 atoms): from 28 s (1 face) to 2.1 min (12 faces) on 16 vCPUs (Intel Xeon), summing to 3.1 min.", "r²SCAN+rVV10 relaxation in a fixed cell (28 atoms, 12 k-points, cell with vacuum, 4 steps): 5 s on one H100 GPU.", "r²SCAN+rVV10 relaxation in a fixed cell, 5 runs (cell with vacuum, 5 steps): from 29 s (24 atoms, 16 k-points) to 1.8 min (48 atoms, 10 k-points) on 16 vCPUs, summing to 5.5 min.", "r²SCAN+rVV10 relaxation in a fixed cell, 2 runs (16 atoms, cell with vacuum): 28 s (16 k-points, 6 steps) and 88 s (20 k-points, 5 steps) on 4 vCPUs.", "r²SCAN+rVV10 single point, 10 runs: from 11 s (4 atoms, 320 k-points) to 1.8 min (28 atoms, 20 k-points, cell with vacuum) on 4 vCPUs, summing to 6.3 min.", "r²SCAN+rVV10 single point, 7 runs (cell with vacuum): from 20 s (24 atoms, 25 k-points) to 72 s (48 atoms, 21 k-points) on 16 vCPUs (AMD EPYC), summing to 4.4 min.", "r²SCAN+rVV10 single point (32 atoms, 21 k-points, cell with vacuum): 4 s on one H100 GPU.", "r²SCAN+rVV10 single point with band energies, 4 runs (cell with vacuum): from 26 s (24 atoms, 25 k-points, bands at 13 k-points) to 2.4 min (48 atoms, 21 k-points, bands at 21 k-points) on 16 vCPUs (AMD EPYC), summing to 5.4 min.", "r²SCAN+rVV10 single point with band energies, 2 runs (4 atoms, bands at 1 k-point): 6 s (108 k-points) and 7 s (245 k-points) on 4 vCPUs (AMD EPYC).", "HSE06 single point (4 atoms, 108 k-points): 15 s on 16 vCPUs (Intel Xeon).", "HSE06 single point, 3 runs (cell with vacuum): from 3.7 min (16 atoms, 12 k-points) to 21 min (28 atoms, 6 k-points) on 16 vCPUs (AMD EPYC), summing to 29 min.", "HSE06 single point, unfinished (32 atoms, 8 k-points, cell with vacuum): 5.0 h on 16 vCPUs (AMD EPYC).", "Together these used 93 vCPU-hours and 9 s of an H100.", "These runs were for 4 cuts of its faces together."]}}